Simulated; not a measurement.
{"formula": "V3Cu2", "space_group": "I4/mmm", "property": "magnetic ground state among collinear orders", "method": {"name": "r²SCAN", "program": "dft", "known_error": "On metals of V to Ni other than oxides and halides in our tests, it told rightly whether a magnet has a net moment or is an antiferromagnet in 82 of 96, made strong magnets' net moments 14% too large on average, and gave moments to 13 of 22 that have no magnetic order. Its competing phases and elements may have used one too. Put on one zero, their energies agreed within 0.13 meV per atom in nine of ten, but about one magnetic run in fifty ended in another state."}, "notes": ["The moments are spins alone, and a site's is that within a sphere whose radius is about 0.4 of its atom's shortest bond.", "A label such as V2 counts that element's sites, in the structure's order.", "r²SCAN can give a metal moments that are too large, or that the real one lacks, and can choose the wrong order."], "caution": "Some of these results are doubtful; see the notes after them.", "values": {"magnetic_order": "antiferromagnetic", "kind_of_order_is_decided_in_this_method": true, "net_moment_μB_per_formula_unit": 0.0, "site_moments_μB": {"V2": [1.24, -1.24]}, "list_of_orders": [{"order": "the ground state's order (spins opposed in all of the V2–V2 pairs at 2.77 Å)", "energy_meV_per_magnetic_atom": -27}, {"order": "no moments", "energy_meV_per_magnetic_atom": 0}]}, "structure": {"cell": {"a": 3.024, "c": 13.973}, "sites": [["V", "2a", 0, 0, 0], ["V", "4e", 0, 0, 0.399], ["Cu", "4e", 0, 0, 0.2045]], "relaxed_in": "r²SCAN", "starting_structure": "a calculated one from the Open Quantum Materials Database"}, "ground_state": {"method": "r²SCAN", "program": "dft", "energy_above_hull_meV_per_atom": 0}, "notes_on_the_results": {"notes": ["By their coarse meshes of k-points, the list's energies can be several meV off.", "Spins are opposed in all of the V2–V2 pairs at 2.82 Å and in all at 3.02 Å.", "This is the lowest state found from eight collinear starts. The list's distances and energies, per magnetic atom, are from rougher runs with fewer k-points, on the structure relaxed from parallel spins. With the two compared states relaxed and with the full k-points, this state lies 36 meV per magnetic atom below the state without moments. The atoms that count as magnetic here are 2/3 of the V."]}}